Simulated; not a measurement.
{"material": "perovskite SrZrO₃, as a (001) film at 0% biaxial strain", "wanted": "its permittivity, soft modes and gap, as a capacitor's dielectric", "series": ["perovskite SrMO₃, as a (001) film at 0% biaxial strain: M changes", "perovskite SrZrO₃, as a (001) film under biaxial strain: the strain changes", "perovskite SrZrO₃, as a (hkl) film at 0% biaxial strain: the film's plane changes", "perovskite AZrO₃, as a (001) film at 0% biaxial strain: A changes"], "method": "Plane-wave PAW DFT in VASP 6.6.1 (a patched build, r10 and r13), at 0 K and without spin, in a neutral periodic cell, Sr₄Zr₄O₁₂. It has a cutoff of 600 eV, mostly the GW potentials, a correction for Pulay stress, and 16 k-points, moved a quarter of a step off Γ. The learned potential PET-MAD searched for distortions from 34 shaken starts, in 2 orientations, and PBEsol relaxed its lowest 2 minima and went on from the lowest. Each functional relaxed the atoms and the lattice itself, and went on downhill wherever a vibration at Γ was unstable, alone or with a strain, whose stiffness was taken from the learned potential. So only distortions with this cell's period were tried. The film is a bulk cell with no surfaces, which can stretch and shear out of its plane. Its strain is counted from the stress-free cell's lattice in the same functional, made cubic at its own volume, and is positive in tension. Force constants are by central differences: along all 57 directions in PBEsol, and along the soft and polar ones (11 in r²SCAN+rVV10 and 12 in the LDA) in the others, with PBEsol's between the rest. Optical permittivities and Born charges are by perturbation theory, which VASP doesn't have for meta-GGAs. So each permittivity that is labelled r²SCAN+rVV10 has that functional's structure and forces, but PBEsol's optical part and Born charges on that structure. For fields of 1 MV/cm, the atoms are relaxed at fixed strain under the field's forces on their zero-field Born charges, with the symmetry that the field leaves. Gaps are on a finer mesh through Γ. A hybrid's is for the r²SCAN+rVV10 structure, as PBEsol's gap there plus the hybrid's change from it on a coarse mesh. The dielectric-dependent hybrid is PBE0 with its share of exact exchange set to 1 over PBEsol's mean optical permittivity there. In PBEsol and the LDA the force constants and the relaxations in a field have a real-space grid twice as fine as the structure's, since the force on Zr is sensitive to it.", "definitions": "Permittivities are relative and at fixed strain, for one domain with classical ions at 0 K, and have no part from moving walls, hopping defects or carriers. a, b and c are the conventional axes of the ideal perovskite structure, as this cell deforms them. Where it shears them, values along a, b and c are along the three perpendicular directions that lie nearest to them. A mean is a third of the trace. A numerical range is for every force constant being 0.1 eV/Å² stiffer or softer, and a permittivity is given as over a value where a direction that carries a dipole is too flat to resolve. The permittivity between two fields is the change in electric displacement over the change in field, each applied to the relaxed cell. An axis's soft mode is the lowest transverse vibration that gives at least a tenth of the ions' permittivity along it, or else the one that gives most. Where several give about a tenth, a slight change in the forces can change which that is. Even with no strain, a film's plane can split equal vibrations, and so their share. Vibrations within 5 per cm of each other count as one. A negative frequency is an imaginary one. A polar distortion is one that allows a polarisation which the ions on their ideal sites wouldn't, and may be only a dopant's off-centring. Shifts are from the nearest ideal sites, less the anions' mean shift. Their polarisation has no part from the electrons, and includes that of the atoms that move around a dopant or vacancy, which isn't ferroelectricity. Space groups hold within 0.012 Å, and coordinations are Hoppe's effective ones. A cell's framework is the bonds of the cations on Zr's sites, up to 1.3 times each one's mean length. The cell counts as its phase while it keeps most of the ideal framework's bonds, gains few others, and keeps roughly its shape, so it may be tilted, distorted, or rebuilt around a dopant.", "known_errors": ["Against measurements, where the first method is judged by marks that were set beforehand. In these checks alone, a cell with any polar distortion counts as having a 1/ε of 0, since none of the measured crystals is ferroelectric.", "1/ε of zirconates, hafnates, scandates and like perovskites at room temperature, in r²SCAN+rVV10, PBEsol and the LDA: 22 values are off by a mean 10%, 13% and 11%, or with signs −2.5%, −8% and −2.3% (mark 20%). That passes.", "1/ε between undoped oxides or their axes, in r²SCAN+rVV10, PBEsol and the LDA: 20 changes are off by 23%, 24% and 26% of their mean size (mark 50%); the sign is right in 20, 20 and 20 of 20 (mark 80%). That passes. Scored again afterwards, with each polar cell's own permittivity: 20 changes are off by 24%, 26% and 26% of their mean size; the sign is right in 20, 19 and 20 of 20.", "Anatase's soft mode under strain, with no measurement on strained rutile, in r²SCAN+rVV10, PBEsol and the LDA: 3 changes are off by 113%, 121% and 62% of their mean size (mark 50%); the sign is right in 3, 3 and 3 of 3 (mark 100%). That misses.", "The permittivity in a field has no check against measurements for such oxides.", "Undoped oxides' soft modes at room temperature, in r²SCAN+rVV10, PBEsol and the LDA: 11 values are off by a mean 17%, 27% and 15%, or with signs −14%, −27% and −9% (mark 15%). That misses.", "Lattice constants from rutile to RuO₂, IrO₂ and SnO₂, in r²SCAN+rVV10, PBEsol and the LDA: 6 changes are off by 10%, 17% and 16% of their mean size (mark 20%); the sign is right in 6, 6 and 6 of 6 (mark 100%). That passes.", "Undoped oxides' lattice constants at room temperature, in r²SCAN+rVV10, PBEsol and the LDA: 12 values are off by a mean 0.2%, 0.3% and 1.2%, or with signs −0.2%, −0.3% and −1.2% (mark 0.5%). That passes.", "Undoped oxides' optical permittivity, which for the first method is PBEsol's on its structure, in r²SCAN+rVV10, PBEsol and the LDA: 7 values are off by a mean 15%, 16% and 15%, or with signs 15%, 16% and 15% (mark 10%). That misses.", "Undoped oxides' gaps, mostly optical ones, in HSE06, the dielectric-dependent hybrid, r²SCAN+rVV10, PBEsol and the LDA: 18 values are off by a mean 8%, 6%, 29%, 42% and 40%, or with signs −2.6%, 3.0%, −29%, −42% and −40% (mark 10%); 11 changes are off by 38%, 20%, 38%, 48% and 43% of their mean size (mark 50%); the sign is right in 10, 11, 10, 9 and 10 of 11 (mark 80%). That passes.", "A ferroelectric cell's permittivity is that of one frozen domain. So a dopant or strain that makes it more polar can lower it here, and yet raise it at room temperature, by bringing the Curie point nearer. No such permittivity has a check against measurements.", "A finer k-mesh moved a soft mode's force constant by up to 0.1 eV/Å² in rutile, anatase and SrTiO₃, which is about 3% of a permittivity of 100, and 30% of one of 1,000. Equivalent axes can differ by as much. Four cases were repeated whole on finer meshes, which moved their gaps by under 1%.", "In the first 63 repeats in Quantum ESPRESSO, with other potentials, PBEsol's 1/ε differed by a median 3%. Soft crystals differed more: KTaO₃'s permittivity was about 330 here and 2,500 there, and BaO's 109 and 75.", "The learned potential slightly favours polar forms. Of the first 135 cells that were searched again from another seed, two ended lower, by 1 and 4 meV per formula unit. "], "static_permittivity_normal_to_the_film": {"r²SCAN+rVV10": 33.5, "PBEsol": 35.8, "LDA": 31.9}, "static_permittivity_along_a_b_c": {"r²SCAN+rVV10": [33.2, 37.0, 33.5], "PBEsol": [35.7, 41.0, 35.9], "LDA": [31.5, 36.8, 31.9]}, "mean_static_permittivity": {"r²SCAN+rVV10": 34.6, "PBEsol": 37.5, "LDA": 33.4}, "principal_static_permittivities": {"r²SCAN+rVV10": [31.6, 35.2, 37.0], "PBEsol": [34.4, 37.1, 41.0], "LDA": [30.9, 32.6, 36.8]}, "optical_permittivity_along_a_b_c": {"PBEsol on the r²SCAN+rVV10 structure": [4.67, 4.65, 4.68], "PBEsol": [4.68, 4.65, 4.68], "LDA": [4.67, 4.64, 4.67]}, "normal to the film": {"static_permittivity's_numerical_range": {"r²SCAN+rVV10": [32.8, 34.3], "PBEsol": [35.0, 36.8], "LDA": [31.3, 32.6]}, "permittivity_between_fields_of_±1_MV_per_cm": {"r²SCAN+rVV10": 33.7, "PBEsol": 36.0, "LDA": 32.0}, "polarisation_gained_in_each_field_uC_per_cm2": {"r²SCAN+rVV10": [2.9, 2.9], "PBEsol": [3.1, 3.1], "LDA": [2.75, 2.75]}, "energy_stored_in_each_field_J_per_cm3": {"r²SCAN+rVV10": [1.45, 1.45], "PBEsol": [1.55, 1.55], "LDA": [1.37, 1.37]}}, "soft_mode_along_a_b_c_per_cm": {"r²SCAN+rVV10": [146, 116, 146], "PBEsol": [142, 111, 142], "LDA": [153, 115, 153]}, "its_share_of_the_ions'_permittivity": {"PBEsol": [0.14, 0.35, 0.15], "LDA": [0.13, 0.34, 0.13]}, "the_cell's_lowest_and_highest_optical_vibration_per_cm": {"PBEsol": [95, 775]}, "gap_eV": {"r²SCAN+rVV10": 4.29, "PBEsol": 3.76, "LDA": 3.8, "HSE06": 5.35, "dielectric-dependent hybrid": 5.77}, "dielectric-dependent_hybrid's_share_of_exact_exchange": 0.214, "space_group": {"r²SCAN+rVV10": "Pnma", "PBEsol": "Pnma", "LDA": "Pnma"}, "a_b_c_A": {"r²SCAN+rVV10": [4.1, 4.1, 4.102], "PBEsol": [4.089, 4.089, 4.092], "LDA": [4.055, 4.055, 4.058]}, "angles_deg": {"r²SCAN+rVV10": [90.0, 90.4, 90.0], "PBEsol": [90.0, 90.6, 90.0], "LDA": [90.0, 90.6, 90.0]}, "volume_per_formula_unit_A3": {"r²SCAN+rVV10": 68.96, "PBEsol": 68.43, "LDA": 66.73}, "mean_polar_shift_of_Zr_along_a_b_c_A": {"r²SCAN+rVV10": [0.0, 0.0, 0.0], "PBEsol": [0.0, 0.0, 0.0], "LDA": [0.0, 0.0, 0.0]}, "mean_angle_at_the_anions_that_join_octahedra_deg": {"r²SCAN+rVV10": 155.7, "PBEsol": 155.0, "LDA": 154.2}, "as_a_film": {"normal_along_a_b_c": [0.0, 0.0, 1.0], "mean_stress_in_the_plane_GPa": {"r²SCAN+rVV10": 0.1, "PBEsol": 0.1, "LDA": 0.2}, "energy_over_the_stress-free_cell_meV_per_formula_unit": {"r²SCAN+rVV10": 0.2, "PBEsol": 0.2, "LDA": 0.2}}, "what_explains_them_in_r²SCAN+rVV10": {"by_element": {"Sr": {"mean_bond_A": 2.672, "shortest_bond_A": 2.511, "coordination": 7.8, "largest_shift_A": 0.18, "mean_PBEsol_born_charge_along_a_b_c_e": [2.51, 2.45, 2.51]}, "Zr": {"mean_bond_A": 2.098, "shortest_bond_A": 2.096, "coordination": 6.0, "largest_shift_A": 0.0, "mean_PBEsol_born_charge_along_a_b_c_e": [5.94, 5.94, 5.94]}, "O": {"largest_shift_A": 0.45, "mean_PBEsol_born_charge_along_a_b_c_e": [-2.82, -2.8, -2.82]}}, "framework's_bonds": {"ideal": 24, "lost": 0, "new": 0}, "valence_edge": {"over_the_mean_potential_at_the_oxygen_cores_eV": 121.47, "elements'_shares": {"O": 0.95}}, "conduction_edge": {"over_the_mean_potential_at_the_oxygen_cores_eV": 125.76, "elements'_shares": {"Zr": 0.85, "Sr": 0.08, "O": 0.07}}}, "changes": {"from": "perovskite SrZrO₃, stress-free", "1000 over the mean static permittivity": {"r²SCAN+rVV10": -0.2, "PBEsol": -0.1, "LDA": -0.6, "methods_agree_on_the_sign": "too close to tell"}, "the gap, in eV": {"r²SCAN+rVV10": -0.01, "PBEsol": 0.0, "LDA": 0.0, "HSE06": 0.0, "dielectric-dependent hybrid": 0.0, "methods_agree_on_the_sign": "too close to tell"}}, "r²SCAN+rVV10_structure": {"cell_A": [[4.069, 0.0, 4.102], [-4.131, 0.0, 4.102], [0.0, -8.2, 0.0]], "fractional_positions": {"Sr": "0.0066 0.0307 0.5000; 0.9934 0.9693 0.0000; 0.4934 0.5307 0.5000; 0.5066 0.4693 0.0000", "Zr": "0.0000 0.5000 0.7500; 0.0000 0.5000 0.2500; 0.5000 0.0000 0.7500; 0.5000 0.0000 0.2500", "O": "0.9252 0.4815 0.5000; 0.0748 0.5185 0.0000; 0.2866 0.2864 0.7105; 0.5747 0.9813 0.5000; 0.2866 0.2864 0.2895; 0.4253 0.0187 0.0000; 0.2134 0.7864 0.7106; 0.2134 0.7864 0.2894; 0.7866 0.2136 0.7894; 0.7134 0.7136 0.7895; 0.7866 0.2136 0.2106; 0.7134 0.7136 0.2105"}}, "run_times": ["a search with the learned potential PET-MAD, 2 runs (20 atoms): 67 to 70 s each on 16 vCPUs (AMD EPYC).", "PBEsol relaxation in VASP, 5 runs (20 atoms): 87 to 244 s each on 16 vCPUs (AMD EPYC).", "PBEsol forces on displaced atoms in VASP, 8 runs (20 atoms): 511 to 1,336 s each on 16 vCPUs (AMD EPYC, Intel Xeon).", "r²SCAN+rVV10 relaxation in VASP, 2 runs (20 atoms): 877 to 939 s each on 16 vCPUs (AMD EPYC).", "PBEsol permittivity and Born charges by perturbation theory in VASP, 3 runs (20 atoms): 585 to 725 s each on 16 vCPUs (AMD EPYC).", "r²SCAN+rVV10 forces on displaced atoms in VASP, 5 runs (20 atoms): 597 to 949 s each on 16 vCPUs (AMD EPYC, Intel Xeon).", "r²SCAN+rVV10 relaxation under constant forces in VASP (20 atoms): 925 s on 16 vCPUs (AMD EPYC).", "r²SCAN+rVV10 levels on a fine mesh in VASP (20 atoms): 332 s on 16 vCPUs (AMD EPYC).", "PBEsol relaxation under constant forces in VASP (20 atoms): 253 s on 16 vCPUs (AMD EPYC).", "PBEsol levels on a fine mesh in VASP, 3 runs (20 atoms): 212 to 223 s each on 16 vCPUs (AMD EPYC).", "LDA relaxation in VASP, 2 runs (20 atoms): 168 to 265 s each on 16 vCPUs (AMD EPYC, Intel Xeon).", "LDA forces on displaced atoms in VASP, 5 runs (20 atoms): 101 to 1,139 s each on 16 vCPUs (AMD EPYC, Intel Xeon).", "LDA permittivity and Born charges by perturbation theory in VASP (20 atoms): 619 s on 16 vCPUs (AMD EPYC).", "LDA relaxation under constant forces in VASP (20 atoms): 279 s on 16 vCPUs (Intel Xeon).", "LDA levels on a fine mesh in VASP (20 atoms): 166 s on 16 vCPUs (AMD EPYC).", "HSE06 single point in VASP, 2 runs (20 atoms): 479 to 486 s each on 32 vCPUs (AMD EPYC).", "dielectric-dependent hybrid single point in VASP (20 atoms): 304 s on 32 vCPUs (AMD EPYC)."]}